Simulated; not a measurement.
{"material": "amorphous La₀.₇Zr₀.₃O₁.₆₅ on Si₃Ge", "family": "amorphous insulators on silicon, germanium and other cubic channels", "design": {"channel": "Si3Ge", "host": "La", "guest": "Zr", "share": 0.3, "nitrogen": 0}, "what": "one periodic stack of amorphous La₀.₇Zr₀.₃O₁.₆₅ and Si₃Ge(001), with two interfaces", "formula": "La28Zr12Ge24O82Si64", "method": "A stack is periodic, with two abrupt interfaces on Si₃Ge(001), and has no native oxide, interlayer, hydrogen or fixed charge. The insulator has just enough extra anions to take the electrons of the faces' cut bonds. The channel is an unstrained, ordered cell of eight atoms, and not a random alloy. The insulator was melted and quenched between the faces by the learned potential PET-MAD, with every mass set to 25 u, under restraints that keep the channel whole, its back bonds free of anions, the anions apart and the film unpolarised. Then r²SCAN relaxed it for up to about eight steps at one k-point, with the channel's inner planes held, and lined up the two sides by the potentials at their atoms. The insulator's edges are medians over 6 cells of the glass alone, which PET-MAD quenched and r²SCAN relaxed. They are from PBE0 with 1/ε∞ of exact exchange, in one snapshot of PET-MAD's zero-point and 300 K vibrations. The channel's edges are HSE06's at r²SCAN's lattice, with the valence edge raised as spin–orbit coupling raises r²SCAN's. The code is our DFT code, but for the channel's lattice and spin–orbit shift and the glass's ε∞, which are VASP's.", "check_against_measurements": {"summary": "This method failed its check, against internal photoemission from one group on 12 channels and photoemission from seven groups on silicon. Between channels, a change in the insulator's conduction edge over the channel's valence edge was 0.68 eV off (root mean square), where 0.5 was allowed and predicting no change gives 0.70. A change of insulator was 0.69 eV off for electrons, against 0.64, and 0.87 for holes, against 0.92. Without silica, both were about twice as far off as predicting no change. Against internal photoemission, the conduction edges of insulators other than silica lay 0.5 eV too low on silicon, on average, and 0.5 eV too high on germanium. Barriers for holes were 0.7 eV too high on average, and Al₂O₃'s and HfO₂'s on silicon 0.9 to 2.3 eV too high. Nine of the alloy channels weren't compared, SiGe among them. The channel's gap, which the barrier for electrons subtracts, is unchecked, as are the density, the permittivity and the bonds.", "properties": {}}, "caveats": ["The potential feels no long-range field, and it sets where the ions near the interface end up, and so the interface's dipole. Melting eight pairs again in r²SCAN moved their mean barriers by up to 0.7 eV, and the standard errors leave that out.", "A stack has a gap if r²SCAN gives it over 0.3 eV at its one k-point. The others are averaged in, and the mean is unsound if they are the majority.", "By our own rule, a cell is partly crystallised if its cations' strongest Bragg peak is over half a perfect crystal's. Glassy ones have 0.15 to 0.4 of it, and some lie between.", "The hybrid's gaps of these glasses can miss those of real films by about 2 eV either way. Silica's is 9.9 eV against a measured 8.9 (Afanas'ev and Stesmans, 2000)."], "against_photoemission": "This very pair wasn't compared. In the check's AlLaO₃ on Si, the insulator's conduction edge over the channel's valence edge is within 0.1 eV of one group's measured value, and the barrier for holes is 0.36 eV above what follows from that group's gap of the insulator. In the check's LaLuO₃ on Si, the insulator's conduction edge over the channel's valence edge is 0.12 eV below one group's measured value, and the barrier for holes is 0.21 eV above what follows from that group's gap of the insulator. In the check's LaScO₃ on Si, the insulator's conduction edge over the channel's valence edge is 0.18 eV below one group's measured value, and the barrier for holes is within 0.1 eV of what follows from that group's gap of the insulator. This design may miss by another amount.", "this_stack": {"electron_barrier_ev": 2.305, "hole_barrier_ev": 2.247, "r2scan_gap_at_one_k_point_ev": 1.155}, "mean_of_all_stacks": {"electron_barrier_ev": 2.028, "hole_barrier_ev": 2.525, "percent_with_a_gap": 90.0}, "partly_crystallised": false, "strongest_bragg_peak_of_the_cations": 0.474, "mean_atom_of_the_channel_faces": {"bonds_to_insulator_anions": 2.0, "bonds_to_insulator_cations": 0.0, "bonds_along_the_face": 0.0, "share_with_under_four_bonds": 0.0}, "largest_force_left_ev_angstrom": 0.112, "quench_ps": 14.1, "structure_from_learned_potential": {"lattice_angstrom": [[10.99, 0.0, 0.0], [0.0, 10.99, 0.0], [0.0, 0.0, 31.926]], "sites_fractional": [["Si", 0.0276, 0.0149, 0.4266], ["Si", 0.2317, 0.2147, 0.4353], ["Si", 0.9772, 0.4706, 0.4368], ["Si", 0.2883, 0.76, 0.4326], ["Si", 0.4855, 0.9731, 0.4262], ["Si", 0.7873, 0.2496, 0.4321], ["Si", 0.5337, 0.514, 0.4352], ["Si", 0.7309, 0.7292, 0.4332], ["Ge", 0.1252, 0.3656, 0.3934], ["Si", 0.3754, 0.1219, 0.3891], ["Ge", 0.1339, 0.8609, 0.39], ["Si", 0.3895, 0.6174, 0.3903], ["Ge", 0.6317, 0.3625, 0.3925], ["Si", 0.8898, 0.1241, 0.3849], ["Ge", 0.6289, 0.8651, 0.3863], ["Si", 0.8789, 0.6202, 0.3924], ["Si", 0.0048, 0.2541, 0.3433], ["Ge", 0.2505, 0.9982, 0.3444], ["Si", 0.9984, 0.7452, 0.3465], ["Ge", 0.2511, 0.4979, 0.3476], ["Si", 0.4996, 0.2487, 0.3464], ["Ge", 0.7533, 0.0006, 0.3443], ["Si", 0.4984, 0.7452, 0.3435], ["Ge", 0.7511, 0.4986, 0.3462], ["Si", 0.1236, 0.1264, 0.3012], ["Si", 0.3764, 0.3736, 0.3012], ["Si", 0.1236, 0.6264, 0.3012], ["Si", 0.3764, 0.8736, 0.3012], ["Si", 0.6236, 0.1264, 0.3012], ["Si", 0.8764, 0.3736, 0.3012], ["Si", 0.6236, 0.6264, 0.3012], ["Si", 0.8764, 0.8736, 0.3012], ["Si", 0.9986, 0.0014, 0.2591], ["Si", 0.2514, 0.2486, 0.2591], ["Si", 0.9986, 0.5014, 0.2591], ["Si", 0.2514, 0.7486, 0.2591], ["Si", 0.4986, 0.0014, 0.2591], ["Si", 0.7514, 0.2486, 0.2591], ["Si", 0.4986, 0.5014, 0.2591], ["Si", 0.7514, 0.7486, 0.2591], ["Ge", 0.1236, 0.3736, 0.2161], ["Si", 0.3764, 0.1264, 0.2161], ["Ge", 0.1236, 0.8736, 0.2161], ["Si", 0.3764, 0.6264, 0.2161], ["Ge", 0.6236, 0.3736, 0.2161], ["Si", 0.8764, 0.1264, 0.2161], ["Ge", 0.6236, 0.8736, 0.2161], ["Si", 0.8764, 0.6264, 0.2161], ["Si", 0.9986, 0.2486, 0.1721], ["Ge", 0.2514, 0.0014, 0.1721], ["Si", 0.9986, 0.7486, 0.1721], ["Ge", 0.2514, 0.5014, 0.1721], ["Si", 0.4986, 0.2486, 0.1721], ["Ge", 0.7514, 0.0014, 0.1721], ["Si", 0.4986, 0.7486, 0.1721], ["Ge", 0.7514, 0.5014, 0.1721], ["Si", 0.1236, 0.1264, 0.1291], ["Si", 0.3764, 0.3736, 0.1291], ["Si", 0.1236, 0.6264, 0.1291], ["Si", 0.3764, 0.8736, 0.1291], ["Si", 0.6236, 0.1264, 0.1291], ["Si", 0.8764, 0.3736, 0.1291], ["Si", 0.6236, 0.6264, 0.1291], ["Si", 0.8764, 0.8736, 0.1291], ["Si", 0.9991, 0.0008, 0.0865], ["Si", 0.2501, 0.2506, 0.0861], ["Si", 0.0008, 0.5009, 0.0867], ["Si", 0.2513, 0.7507, 0.0866], ["Si", 0.4997, 0.9989, 0.0875], ["Si", 0.7479, 0.2548, 0.0872], ["Si", 0.4961, 0.5052, 0.0853], ["Si", 0.7506, 0.7504, 0.0856], ["Ge", 0.1313, 0.3813, 0.0416], ["Si", 0.3766, 0.124, 0.0455], ["Ge", 0.1239, 0.8738, 0.0429], ["Si", 0.3808, 0.6386, 0.0414], ["Ge", 0.6194, 0.378, 0.042], ["Si", 0.8806, 0.136, 0.0462], ["Ge", 0.6228, 0.8758, 0.0419], ["Si", 0.8803, 0.6289, 0.0439], ["Si", 0.9902, 0.2684, 0.0015], ["Ge", 0.2698, 0.9849, 0.9987], ["Si", 0.0142, 0.7356, 0.9999], ["Ge", 0.237, 0.5352, 0.9966], ["Si", 0.5042, 0.2352, 0.0023], ["Ge", 0.7314, 0.0359, 0.0033], ["Si", 0.4874, 0.7732, 0.9953], ["Ge", 0.772, 0.4882, 0.9993], ["O", 0.5558, 0.3672, 0.7446], ["O", 0.2542, 0.7082, 0.4791], ["La", 0.7783, 0.7381, 0.7919], ["O", 0.4538, 0.9465, 0.6894], ["O", 0.016, 0.526, 0.4819], ["Zr", 0.78, 0.3886, 0.6163], ["La", 0.1163, 0.8629, 0.8166], ["O", 0.2199, 0.0132, 0.9468], ["O", 0.1905, 0.9436, 0.7027], ["O", 0.7302, 0.0142, 0.6837], ["La", 0.1466, 0.9315, 0.6295], ["O", 0.0998, 0.8443, 0.5526], ["O", 0.1978, 0.3782, 0.8328], ["O", 0.7725, 0.9511, 0.8207], ["La", 0.4219, 0.2703, 0.6151], ["Zr", 0.0232, 0.4236, 0.8234], ["La", 0.6379, 0.5377, 0.7077], ["La", 0.8667, 0.6066, 0.5255], ["O", 0.612, 0.143, 0.9826], ["O", 0.9606, 0.9708, 0.4699], ["O", 0.4581, 0.1577, 0.5512], ["O", 0.4939, 0.4781, 0.8451], ["O", 0.4759, 0.4241, 0.5643], ["O", 0.3093, 0.9609, 0.8342], ["O", 0.662, 0.3404, 0.8873], ["O", 0.694, 0.8311, 0.6249], ["La", 0.5988, 0.5827, 0.8976], ["O", 0.8788, 0.3608, 0.9884], ["Zr", 0.2667, 0.7726, 0.5384], ["O", 0.9109, 0.1495, 0.7495], ["O", 0.2247, 0.3512, 0.5886], ["O", 0.7422, 0.3514, 0.6778], ["Zr", 0.7677, 0.986, 0.4963], ["O", 0.7135, 0.564, 0.6306], ["La", 0.0097, 0.0059, 0.9288], ["O", 0.4239, 0.5812, 0.749], ["O", 0.2812, 0.2698, 0.478], ["O", 0.9606, 0.8002, 0.9585], ["O", 0.5501, 0.0133, 0.4706], ["O", 0.8003, 0.0048, 0.9552], ["O", 0.412, 0.0941, 0.7627], ["La", 0.9306, 0.9632, 0.7109], ["O", 0.8622, 0.1114, 0.8819], ["Zr", 0.8643, 0.1186, 0.8167], ["La", 0.1375, 0.559, 0.6284], ["La", 0.3488, 0.6046, 0.8185], ["O", 0.1297, 0.3553, 0.6717], ["O", 0.7592, 0.5213, 0.9458], ["O", 0.9793, 0.8644, 0.8768], ["O", 0.9364, 0.8823, 0.6407], ["Zr", 0.1029, 0.2426, 0.6198], ["O", 0.6098, 0.8437, 0.7547], ["O", 0.4861, 0.4556, 0.4784], ["Zr", 0.6227, 0.8552, 0.6892], ["Zr", 0.4591, 0.9964, 0.5275], ["O", 0.5564, 0.9871, 0.8811], ["O", 0.9385, 0.6437, 0.5872], ["O", 0.3844, 0.8745, 0.9809], ["La", 0.2997, 0.4351, 0.5216], ["O", 0.2047, 0.2054, 0.7371], ["O", 0.7731, 0.7408, 0.7011], ["O", 0.2799, 0.6089, 0.5641], ["O", 0.2057, 0.7285, 0.8714], ["La", 0.7734, 0.0178, 0.6064], ["Zr", 0.0423, 0.2583, 0.7183], ["La", 0.0419, 0.6199, 0.7391], ["La", 0.4951, 0.6194, 0.6071], ["O", 0.2703, 0.9714, 0.5175], ["O", 0.4478, 0.2169, 0.6855], ["O", 0.3493, 0.2101, 0.8762], ["O", 0.754, 0.1689, 0.4745], ["O", 0.7397, 0.5443, 0.772], ["O", 0.4271, 0.2797, 0.9622], ["O", 0.4332, 0.8288, 0.5556], ["La", 0.2557, 0.1615, 0.8119], ["O", 0.023, 0.4353, 0.8907], ["O", 0.6795, 0.2453, 0.5961], ["O", 0.0296, 0.4058, 0.7581], ["O", 0.3872, 0.8696, 0.4423], ["O", 0.8859, 0.997, 0.5424], ["O", 0.7671, 0.8001, 0.4773], ["La", 0.3462, 0.4097, 0.7157], ["O", 0.9745, 0.6184, 0.6707], ["O", 0.1099, 0.6343, 0.9803], ["O", 0.2116, 0.5758, 0.6976], ["O", 0.2564, 0.1277, 0.6418], ["La", 0.3299, 0.7494, 0.7087], ["O", 0.7608, 0.6951, 0.8679], ["La", 0.222, 0.3336, 0.9122], ["O", 0.2123, 0.7227, 0.7723], ["La", 0.5339, 0.1865, 0.9052], ["O", 0.5214, 0.7037, 0.6742], ["O", 0.2834, 0.5015, 0.9453], ["O", 0.9998, 0.6018, 0.8208], ["La", 0.6444, 0.197, 0.7171], ["O", 0.9613, 0.818, 0.7633], ["O", 0.0886, 0.1013, 0.5747], ["La", 0.3669, 0.8593, 0.8963], ["Zr", 0.3304, 0.0775, 0.7032], ["O", 0.8711, 0.3657, 0.4483], ["O", 0.6499, 0.9874, 0.5436], ["O", 0.0072, 0.1391, 0.6676], ["La", 0.6161, 0.314, 0.5255], ["O", 0.5416, 0.7276, 0.9513], ["O", 0.4399, 0.4665, 0.6528], ["O", 0.639, 0.618, 0.4487], ["O", 0.1294, 0.1074, 0.4499], ["La", 0.6527, 0.3828, 0.8098], ["La", 0.5401, 0.9794, 0.8042], ["La", 0.7493, 0.896, 0.8914], ["O", 0.4801, 0.7338, 0.8561], ["La", 0.8536, 0.3178, 0.9098], ["O", 0.0405, 0.2222, 0.9558], ["La", 0.0159, 0.662, 0.8971], ["Zr", 0.8439, 0.7107, 0.6392], ["O", 0.8744, 0.3121, 0.8306], ["Zr", 0.0816, 0.0031, 0.5242], ["O", 0.6787, 0.1656, 0.7942], ["O", 0.7556, 0.4509, 0.55], ["O", 0.2474, 0.7525, 0.6333], ["O", 0.0532, 0.0831, 0.8189], ["O", 0.9544, 0.3506, 0.608]]}, "structure_after_r2scan": {"lattice_angstrom": [[10.99, 0.0, 0.0], [0.0, 10.99, 0.0], [0.0, 0.0, 31.926]], "sites_fractional": [["Si", 0.0161, 0.0203, 0.4251], ["Si", 0.2251, 0.217, 0.4344], ["Si", 0.9746, 0.4703, 0.4361], ["Si", 0.278, 0.7644, 0.433], ["Si", 0.4756, 0.9765, 0.426], ["Si", 0.7782, 0.2546, 0.4311], ["Si", 0.5232, 0.5182, 0.4338], ["Si", 0.7223, 0.7313, 0.4322], ["Ge", 0.1215, 0.3679, 0.3922], ["Si", 0.3693, 0.1243, 0.3885], ["Ge", 0.1251, 0.8643, 0.3904], ["Si", 0.3821, 0.6235, 0.3899], ["Ge", 0.6239, 0.3659, 0.3922], ["Si", 0.8819, 0.1299, 0.3836], ["Ge", 0.622, 0.8697, 0.3864], ["Si", 0.875, 0.6225, 0.393], ["Si", 0.0035, 0.2543, 0.3425], ["Ge", 0.2475, 0.9968, 0.3443], ["Si", 0.996, 0.7444, 0.3462], ["Ge", 0.2501, 0.4988, 0.3468], ["Si", 0.4973, 0.2479, 0.3458], ["Ge", 0.751, 0.0002, 0.3438], ["Si", 0.4966, 0.7458, 0.3432], ["Ge", 0.7497, 0.4984, 0.3464], ["Si", 0.1236, 0.1264, 0.3012], ["Si", 0.3764, 0.3736, 0.3012], ["Si", 0.1236, 0.6264, 0.3012], ["Si", 0.3764, 0.8736, 0.3012], ["Si", 0.6236, 0.1264, 0.3012], ["Si", 0.8764, 0.3736, 0.3012], ["Si", 0.6236, 0.6264, 0.3012], ["Si", 0.8764, 0.8736, 0.3012], ["Si", 0.9986, 0.0014, 0.2591], ["Si", 0.2514, 0.2486, 0.2591], ["Si", 0.9986, 0.5014, 0.2591], ["Si", 0.2514, 0.7486, 0.2591], ["Si", 0.4986, 0.0014, 0.2591], ["Si", 0.7514, 0.2486, 0.2591], ["Si", 0.4986, 0.5014, 0.2591], ["Si", 0.7514, 0.7486, 0.2591], ["Ge", 0.1236, 0.3736, 0.2161], ["Si", 0.3764, 0.1264, 0.2161], ["Ge", 0.1236, 0.8736, 0.2161], ["Si", 0.3764, 0.6264, 0.2161], ["Ge", 0.6236, 0.3736, 0.2161], ["Si", 0.8764, 0.1264, 0.2161], ["Ge", 0.6236, 0.8736, 0.2161], ["Si", 0.8764, 0.6264, 0.2161], ["Si", 0.9986, 0.2486, 0.1721], ["Ge", 0.2514, 0.0014, 0.1721], ["Si", 0.9986, 0.7486, 0.1721], ["Ge", 0.2514, 0.5014, 0.1721], ["Si", 0.4986, 0.2486, 0.1721], ["Ge", 0.7514, 0.0014, 0.1721], ["Si", 0.4986, 0.7486, 0.1721], ["Ge", 0.7514, 0.5014, 0.1721], ["Si", 0.1236, 0.1264, 0.1291], ["Si", 0.3764, 0.3736, 0.1291], ["Si", 0.1236, 0.6264, 0.1291], ["Si", 0.3764, 0.8736, 0.1291], ["Si", 0.6236, 0.1264, 0.1291], ["Si", 0.8764, 0.3736, 0.1291], ["Si", 0.6236, 0.6264, 0.1291], ["Si", 0.8764, 0.8736, 0.1291], ["Si", 0.9982, 0.0017, 0.0866], ["Si", 0.2506, 0.2493, 0.0853], ["Si", 0.0018, 0.4992, 0.0857], ["Si", 0.2522, 0.7497, 0.0874], ["Si", 0.4972, 0.0001, 0.0875], ["Si", 0.7491, 0.2553, 0.0863], ["Si", 0.4982, 0.5033, 0.0855], ["Si", 0.7498, 0.7511, 0.0857], ["Ge", 0.1309, 0.3766, 0.0393], ["Si", 0.3769, 0.1239, 0.0436], ["Ge", 0.1227, 0.8716, 0.0448], ["Si", 0.3827, 0.6375, 0.0425], ["Ge", 0.6203, 0.3784, 0.0407], ["Si", 0.8814, 0.1356, 0.0443], ["Ge", 0.6201, 0.8766, 0.0425], ["Si", 0.8809, 0.6312, 0.0439], ["Si", 0.982, 0.2728, 0.998], ["Ge", 0.261, 0.9825, 0.9996], ["Si", 0.0221, 0.7314, 0.0005], ["Ge", 0.2452, 0.5311, 0.9972], ["Si", 0.5124, 0.2301, 0.0006], ["Ge", 0.7304, 0.032, 0.0038], ["Si", 0.481, 0.7781, 0.9964], ["Ge", 0.7691, 0.4971, 0.9984], ["O", 0.5208, 0.3814, 0.7417], ["O", 0.2398, 0.7138, 0.4792], ["La", 0.737, 0.7515, 0.7929], ["O", 0.4119, 0.9574, 0.6924], ["O", 0.0191, 0.5173, 0.4818], ["Zr", 0.7484, 0.4024, 0.6143], ["La", 0.0682, 0.8571, 0.8168], ["O", 0.1957, 0.0006, 0.9493], ["O", 0.1496, 0.9519, 0.7005], ["O", 0.6878, 0.0274, 0.6816], ["La", 0.1085, 0.9439, 0.6274], ["O", 0.0727, 0.8566, 0.551], ["O", 0.1491, 0.4047, 0.828], ["O", 0.7202, 0.963, 0.8199], ["La", 0.3819, 0.2787, 0.6139], ["Zr", 0.9718, 0.4426, 0.8198], ["La", 0.5998, 0.5525, 0.7057], ["La", 0.8457, 0.5996, 0.521], ["O", 0.6206, 0.1406, 0.9811], ["O", 0.9444, 0.9776, 0.4675], ["O", 0.4398, 0.1516, 0.5541], ["O", 0.4378, 0.4634, 0.8475], ["O", 0.4415, 0.4271, 0.5617], ["O", 0.2551, 0.9678, 0.8335], ["O", 0.6297, 0.3664, 0.8872], ["O", 0.6528, 0.8451, 0.6235], ["La", 0.5554, 0.583, 0.9003], ["O", 0.8712, 0.3675, 0.9869], ["Zr", 0.2396, 0.782, 0.5395], ["O", 0.8582, 0.1638, 0.7458], ["O", 0.1894, 0.3617, 0.5857], ["O", 0.7182, 0.3694, 0.6769], ["Zr", 0.7506, 0.991, 0.495], ["O", 0.6728, 0.576, 0.6271], ["La", 0.9872, 0.0031, 0.9272], ["O", 0.381, 0.5901, 0.7486], ["O", 0.2726, 0.2702, 0.4777], ["O", 0.9695, 0.7966, 0.9592], ["O", 0.5338, 0.0231, 0.4704], ["O", 0.792, 0.9821, 0.9561], ["O", 0.3555, 0.1119, 0.7641], ["La", 0.8912, 0.9755, 0.7098], ["O", 0.8086, 0.1198, 0.8811], ["Zr", 0.8154, 0.1279, 0.816], ["La", 0.1009, 0.5676, 0.6256], ["La", 0.3033, 0.6081, 0.8187], ["O", 0.0904, 0.3663, 0.6694], ["O", 0.7517, 0.5349, 0.945], ["O", 0.9231, 0.8719, 0.8771], ["O", 0.8972, 0.8953, 0.6385], ["Zr", 0.0658, 0.2551, 0.6171], ["O", 0.5713, 0.8545, 0.7533], ["O", 0.4673, 0.4611, 0.4759], ["Zr", 0.582, 0.8683, 0.6875], ["Zr", 0.4405, 0.9954, 0.5274], ["O", 0.5027, 0.0129, 0.8781], ["O", 0.8942, 0.6607, 0.5822], ["O", 0.3749, 0.8737, 0.9811], ["La", 0.2674, 0.447, 0.5182], ["O", 0.1496, 0.2129, 0.7353], ["O", 0.7323, 0.7517, 0.6978], ["O", 0.2498, 0.6144, 0.5624], ["O", 0.1634, 0.7331, 0.8694], ["La", 0.7419, 0.0315, 0.6053], ["Zr", 0.9919, 0.2731, 0.7145], ["La", 0.9949, 0.6321, 0.7346], ["La", 0.4556, 0.6309, 0.6055], ["O", 0.2505, 0.9747, 0.5167], ["O", 0.4105, 0.2243, 0.6848], ["O", 0.2754, 0.2246, 0.8772], ["O", 0.7382, 0.1747, 0.4725], ["O", 0.6956, 0.5588, 0.7715], ["O", 0.4366, 0.28, 0.9614], ["O", 0.4096, 0.8284, 0.5559], ["La", 0.1952, 0.1664, 0.8109], ["O", 0.9734, 0.4521, 0.8873], ["O", 0.6543, 0.2536, 0.5964], ["O", 0.9799, 0.4209, 0.755], ["O", 0.3778, 0.8731, 0.4423], ["O", 0.8649, 0.0159, 0.5404], ["O", 0.7573, 0.801, 0.4764], ["La", 0.3059, 0.42, 0.7144], ["O", 0.9337, 0.6313, 0.6657], ["O", 0.1144, 0.6256, 0.9836], ["O", 0.1698, 0.5883, 0.6941], ["O", 0.2165, 0.1407, 0.6417], ["La", 0.288, 0.7595, 0.7074], ["O", 0.7172, 0.7058, 0.8711], ["La", 0.174, 0.3784, 0.906], ["O", 0.1653, 0.7248, 0.7705], ["La", 0.4744, 0.2209, 0.8948], ["O", 0.4798, 0.7171, 0.6724], ["O", 0.2958, 0.5035, 0.9457], ["O", 0.9393, 0.6195, 0.8186], ["La", 0.6166, 0.2146, 0.7144], ["O", 0.916, 0.8277, 0.7608], ["O", 0.0669, 0.1137, 0.5722], ["La", 0.3197, 0.8659, 0.8941], ["Zr", 0.287, 0.0903, 0.703], ["O", 0.8659, 0.3683, 0.4468], ["O", 0.6308, 0.9839, 0.5417], ["O", 0.9615, 0.1535, 0.6631], ["La", 0.583, 0.316, 0.5251], ["O", 0.5398, 0.7336, 0.9531], ["O", 0.3983, 0.4752, 0.6518], ["O", 0.6319, 0.6181, 0.4474], ["O", 0.119, 0.1124, 0.4475], ["La", 0.6098, 0.3978, 0.8081], ["La", 0.4952, 0.9956, 0.8004], ["La", 0.693, 0.9189, 0.8922], ["O", 0.4389, 0.7295, 0.859], ["La", 0.8157, 0.3197, 0.9092], ["O", 0.0222, 0.2286, 0.9509], ["La", 0.9247, 0.669, 0.8971], ["Zr", 0.8012, 0.7248, 0.6353], ["O", 0.8325, 0.3208, 0.8287], ["Zr", 0.0609, 0.0141, 0.5222], ["O", 0.6302, 0.1811, 0.7937], ["O", 0.7233, 0.4555, 0.5473], ["O", 0.2153, 0.7665, 0.6278], ["O", 0.9979, 0.0825, 0.8162], ["O", 0.9235, 0.3705, 0.604]]}, "definitions": "The barrier for holes is the channel's valence edge less the insulator's, and that for electrons is the insulator's conduction edge less the channel's. By our own rule, the glass's valence edge passes over one filled level for every 20 anions, which in oxides usually puts it 0.2 to 0.7 eV under the highest, and with nitrogen can put it further. Its conduction edge passes over up to as many empty levels that are spread over fewer than ten atoms.", "run_times": ["r²SCAN and HSE06 on the channel's crystal in our DFT code (8 atoms): 120 s on 16 vCPUs (Intel Xeon).", "melt, quench and vibrations of the glass with PET-MAD, 6 runs (98 atoms): 1,840 to 1,894 s each on 4 vCPUs (AMD EPYC).", "r²SCAN relaxation of the glass in our DFT code, 6 runs (98 atoms): 285 to 915 s each on 16 vCPUs (AMD EPYC, Intel Xeon).", "levels of the glass in our DFT code, once with HSE06 and twice with dielectric-dependent PBE0, 6 runs (98 atoms): 290 to 583 s each on 16 vCPUs (AMD EPYC).", "melt and quench of the insulator on the channel with PET-MAD, 10 runs (210 atoms): 434 to 1,147 s each on 16 vCPUs (AMD EPYC, Intel Xeon).", "r²SCAN relaxation of the stack in our DFT code, 10 runs (210 atoms): 219 to 472 s each on 16 vCPUs (AMD EPYC, Intel Xeon)."]}